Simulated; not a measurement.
{"formula": "Na2CaP2S6·8H2O", "space_group": "C2/c", "property": "point defect", "of": {"defect": "F on O's site", "site_is_one_of": [["O", "8f", 0.0074, 0.0422, 0.6469], ["O", "8f", 0.0818, 0.3335, 0.937], ["O", "8f", 0.0952, 0.4597, 0.7338], ["O", "8f", 0.1831, 0.1727, 0.8232]]}, "method": {"name": "DD-RSH-CAM supercell at one k-point, with the atoms held where r²SCAN+rVV10 left them after a search in PBEsol, and corrected for its size", "program": "VASP 6.6.1, with our DFT code for the band gap and the permittivities, and pydefect 0.10.1 for the correction", "known_error": "Seventeen donors' levels were 0.19 eV from measured ones on average, but the six deeper than 0.1 eV were 0.4 off and the worst 1.7."}, "notes": ["Charges from +1 to −1 were calculated, in a supercell of 70 atoms whose images lie 8.6 Å apart. There, at one mean-value k-point, away from Γ, VASP relaxed 14 defect structures with PBEsol, and then, with r²SCAN+rVV10, the best at each charge that the defect held. A relaxation stops, often at its first step in the second functional, once it is predicted to gain under 4 meV more in the first or 8 meV in the second, and that gain is counted. One that runs out of steps may have up to 50 meV left. The size correction (after Kumagai and Oba) uses a static permittivity of 5.4 to 5.9 by axis. Of the four sites that O has, only three were calculated.", "VASP then ran DD-RSH-CAM on four of the defect's structures and on the perfect cell, with the atoms held. Those are the states that were stable in r²SCAN or might become so, and the hybrid hasn't tested any other charge. The valence-band top is the perfect cell's highest level, moved by r²SCAN's step from its k-point to the true top, and the gap of 6.0 eV is DD-RSH-CAM's by our DFT code. DD-RSH-CAM's share of exact exchange falls from 100% at short range to 31% at long range, which is the inverse of the crystal's electronic permittivity, and is half way between at 0.4 Å.", "Only the nearest neighbours are listed, so longer bonds may be left out.", "In our tests on nine oxides of Zn, Cd or main-group metals, DD-RSH-CAM's gap was always wider than the measured one, by 0.7 eV on average. So this gap may be too wide, and levels may lie nearer one edge or both than is given.", "The remaining notes are on the crystal's structure and ground state.", "The gap in r²SCAN+rVV10 is typically 20 to 30% too narrow, by our tests."], "caution": "Some of these results are doubtful; see the notes after them.", "structure": {"cell": {"a": 14.459, "b": 9.22, "c": 14.057, "beta": 115.59}, "sites": [["Na", "4c", 0.25, 0.25, 0], ["Na", "4e", 0, 0.1712, 0.25], ["Ca", "4e", 0, 0.7468, 0.25], ["H", "8f", 0.0384, 0.3098, 0.9726], ["H", "8f", 0.0535, 0.0218, 0.9197], ["H", "8f", 0.065, 0.0359, 0.6279], ["H", "8f", 0.0838, 0.4404, 0.9403], ["H", "8f", 0.145, 0.5026, 0.7994], ["H", "8f", 0.1375, 0.4378, 0.6971], ["H", "8f", 0.199, 0.0685, 0.8273], ["H", "8f", 0.2173, 0.215, 0.7826], ["P", "8f", 0.1999, 0.2368, 0.5426], ["O", "8f", 0.0074, 0.0422, 0.6469], ["O", "8f", 0.0818, 0.3335, 0.937], ["O", "8f", 0.0952, 0.4597, 0.7338], ["O", "8f", 0.1831, 0.1727, 0.8232], ["S", "8f", 0.0642, 0.326, 0.4471], ["S", "8f", 0.1885, 0.0209, 0.5653], ["S", "8f", 0.2222, 0.1633, 0.316]], "relaxed_in": "r²SCAN+rVV10", "starting_structure": "a measured one from the Crystallography Open Database"}, "values": {"host_band_gap_eV": 6.01, "stable_charges": [1, -1], "transition_levels": [{"charges": "+1/-1", "above_valence_band_eV": 3.25, "below_conduction_band_eV": 2.76}]}, "ground_state": {"method": "r²SCAN+rVV10", "program": "our DFT code", "energy_above_hull_meV_per_atom": 12, "magnetic_order": "none"}, "notes_on_the_results": {"notes": ["As the Fermi level rises through the gap, the defect's charge goes from +1 to −1. (+1/−1) lies 3.25 eV above the valence-band top and 2.76 eV below the conduction-band bottom. It takes more than one electron at once (negative U), and there the charge 0 lies 0.59 eV higher.", "Counting from the valence-band top, the study from r²SCAN+rVV10's energies, in HSE06's gap of 4.5 eV, has (+1/−1) at 2.12 eV. That puts (+1/−1) 2.35 eV below HSE06's conduction-band bottom.", "At a charge of +1, it has 1 H at 1.01 Å, where O had 2 H at 0.98 Å (of which 1 H is now 1.92 Å away), and lies 0.3 Å off the site, and 2 H atoms have moved 0.8 Å away from the defect's site. At a charge of −1, it has 1 Ca at 2.13 Å, 1 Na at 2.14 Å and 1 H at 2.41 Å, where O had 2 H at 0.98 Å (of which 1 H is now 2.85 Å away), and lies 0.3 Å off the site, and one H atom has moved 2.7 Å off its site.", "At a charge of +1, DD-RSH-CAM leaves a force of 1.4 eV/Å, net of any in the perfect cell, on an atom, so that state might gain up to some tenths of an eV by relaxing.", "It didn't settle on every site, so a lower one may have been missed."]}, "run_times": {"this_property": ["Our DFT code, r²SCAN DFPT permittivity and Born charges with their ground state (70 atoms, 15 k-points, further k-points of its own for the field's response): 40 s on 16 vCPUs (Intel Xeon).", "Our DFT code, RPA@r²SCAN dielectric matrix at one q-point with its ground state (70 atoms, 1 k-point, 3,525 empty bands, 100 eV screening cutoff): 2.9 min on 16 vCPUs (Intel Xeon).", "Our DFT code, DD-RSH-CAM single point (70 atoms, 9 k-points): 3.1 min on 32 vCPUs (Intel Xeon).", "Our DFT code, DD-RSH-CAM's screened stand-in single point with band energies (70 atoms, 9 k-points, bands at 4 k-points): 4.8 min on 32 vCPUs (Intel Xeon).", "Our DFT code, r²SCAN single point, 2 runs (70 atoms): 6 s (15 k-points) and 23 s (63 k-points) on 16 vCPUs (AMD EPYC).", "Our DFT code, r²SCAN single point with band energies, 4 runs (70 atoms): from 25 s (15 k-points, bands at 30 k-points) to 36 s (15 k-points, bands at 59 k-points) on 16 vCPUs, summing to 1.9 min.", "Our DFT code, HSE06 single point with band energies (70 atoms, 9 k-points, bands at 4 k-points): 3.7 min on 32 vCPUs (Intel Xeon).", "Our DFT code, r²SCAN DFPT Γ-point phonons, permittivity and Born charges with their ground state (70 atoms, 15 k-points, further k-points of its own for the field's response): 3.0 min on 16 vCPUs (Intel Xeon).", "pydefect, finite-size charge corrections, 32 runs: 2 to 4 s each on 4 vCPUs (AMD EPYC), summing to 93 s.", "Its runs, timed or not, include those on the perfect crystal, and the semilocal search for the defect's structures."]}}